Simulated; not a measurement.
{"formula": "Cs2PuCl6", "space_group": "P-3m1", "property": "magnetic ground state among collinear orders", "method": {"name": "r²SCAN+rVV10", "program": "dft", "known_error": "On compounds of Ce, Yb and the actinides in our tests, it told rightly whether a magnet has a net moment or is an antiferromagnet in 29 of 41, and gave moments to 30 of 43 that have no magnetic order."}, "notes": ["The moments are spins alone, and a site's is that within a sphere whose radius is about 0.4 of its atom's shortest bond.", "The values with spin–orbit coupling rest on a further run, with no atom moved and the spins started along c. All the others leave it out.", "A partly filled 5f shell has several states in r²SCAN, and a calculation can end in one that is up to 0.1 eV per atom above the lowest, with another gap and another ranking of the magnetic orders.", "The moments on plutonium are the spins alone, without the orbital moment, which opposes the spin and is usually as large or larger. The real moments on plutonium, and their order, may be quite different, or they may vanish.", "r²SCAN puts the filled 5f levels of plutonium too high and the empty ones too low, so the real gap may be much wider than r²SCAN's, as it was by 1.5 to 2 eV in our tests of three dioxides."], "caution": "Some of these results are doubtful; see the notes after them.", "values": {"magnetic_order": "ferromagnetic", "kind_of_order_is_decided_in_this_method": false, "net_moment_μB_per_formula_unit": 4.0, "magnetisation_T": 0.16, "site_moments_μB": {"Pu": 3.85}, "with_spin_orbit": {"sizes_of_spin_moments_μB": {"Pu": 3.66}, "net_spin_moment_μB_per_formula_unit": 3.84}, "without_it_on_the_same_k_points": {"sizes_of_spin_moments_μB": {"Pu": 3.85}, "net_spin_moment_μB_per_formula_unit": 4.0}, "list_of_orders_from_another_structure_or_filling": [{"order": "spins opposed in none of the Pu–Pu pairs at 5.93 Å and 2/3 at 7.41 Å", "energy_meV_per_magnetic_atom": -195}, {"order": "spins opposed in all of the Pu–Pu pairs at 5.93 Å and 2/3 at 7.41 Å", "energy_meV_per_magnetic_atom": -195}, {"order": "spins opposed in all of the Pu–Pu pairs at 5.93 Å and none at 7.41 Å", "energy_meV_per_magnetic_atom": 0.0}, {"order": "parallel spins", "energy_meV_per_magnetic_atom": 0}]}, "structure": {"cell": {"a": 7.413, "c": 5.943}, "sites": [["Cs", "2d", "1/3", "2/3", 0.2638], ["Pu", "1a", 0, 0, 0], ["Cl", "6i", 0.1691, 0.8309, 0.7602]], "relaxed_in": "r²SCAN+rVV10", "starting_structure": "a measured one from the Crystallography Open Database"}, "ground_state": {"method": "r²SCAN+rVV10", "program": "dft", "energy_above_hull_meV_per_atom": 0}, "notes_on_the_results": {"notes": ["By their coarse meshes of k-points, the list's energies can be several meV off.", "The magnetic order is undecided, since an order that lay near or below parallel spins in rougher runs has no final run on this structure. The values are for the lowest that has one.", "This is the lowest state found from four collinear starts. The list's distances and energies, per Pu, are from rougher runs with fewer k-points, on the structure to which parallel spins first relaxed. With the two compared states relaxed and with the full k-points, the best other state lies 0.5 meV per Pu higher.", "Parallel spins gain 203 meV per Pu by a distortion that changes the crystal's symmetry, to which an opposed order led. Much of that gain may come from another filling of the f orbitals, and not from the atoms' moves.", "A distortion to a lower symmetry strains the crystal by up to 0.6% and shifts atoms by up to 0.02 Å, which is averaged out in the structure that is given.", "Another order, which lay level with parallel spins in the rougher runs, has no final run on this state's structure. So their lead may be smaller.", "The list is from before parallel spins gained 203 meV per Pu, so its differences hold much of that gain, and aren't couplings of the spins."]}}